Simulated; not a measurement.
{"formula": "Zr6CoAs2", "space_group": "P-62m", "property": "relaxed structure and formation energy", "method": {"name": "r²SCAN", "program": "dft", "known_error": "On compounds other than oxides and halides in our tests, it missed measured formation enthalpies by 0.06 eV per atom and volumes by 1.6% on average. Its competing phases and elements may have used any of our builds. Put on one zero, their energies agreed within 0.13 meV per atom in nine of ten, but about one magnetic run in fifty ended in another state."}, "notes": ["A learned potential took the relaxation's first steps, and DFT finished it. No distortion of lower symmetry was looked for, except any that an order of spins or orbitals brings, so the crystal may be unstable against one.", "The hull is built from a list of measured and predicted phases of these elements, in the same method. Most of those were relaxed by a learned potential and then loosely by DFT, which in a few left the potential's cell as it was.", "In our tests the cohesive energies of 22 transition metals missed by 0.4 eV per atom on average, and a compound carries its elements' errors in proportion.", "The states at the Fermi level are averaged over about 0.1 eV.", "A label such as Zr1 counts that element's sites, in the structure's order.", "The formation energy is relative to ω-Zr (lower in r²SCAN than its usual form), ferromagnetic fcc Co (lower in r²SCAN than its usual form) and black As (not its usual form).", "Our list of phases has no other structure of this formula, so none was compared.", "r²SCAN puts the magnetic metals Cr, Fe and Co too low in energy beside many of their compounds, so one that has been made can seem unstable, most of all where that element is among its competing phases. In our tests, the formation energies of CoSb, Co₂P, Zr₂Co, HfCo₂, FeGe, FeSi and Cr₃Si lay about 0.1 to 0.2 eV per atom above measured ones, but those of Pt's alloys with Cr or Fe (CrPt₃, FePt, FePt₃ and Fe₃Pt) lay about as far below."], "structure": {"cell": {"a": 7.508, "c": 3.568}, "sites": [["Zr", "3f", 0.4137, 0, 0], ["Zr", "3g", 0.7538, 0, 0.5], ["Co", "1a", 0, 0, 0], ["As", "2d", "1/3", "2/3", 0.5]], "relaxed_in": "r²SCAN", "before_relaxation": {"source": "a calculated one from the Materials Project", "space_group": "P-62m", "cell": {"a": 7.51, "c": 3.568}, "sites": [["Zr", "3f", 0.4139, 0, 0], ["Zr", "3g", 0.754, 0, 0.5], ["Co", "1a", 0, 0, 0], ["As", "2d", "1/3", "2/3", 0.5]]}}, "values": {"formation_energy_eV_per_atom": -0.779, "energy_above_hull_meV_per_atom": 11, "cohesive_energy_eV_per_atom": 5.74, "band_gap_eV": 0.0, "states_at_fermi_level_per_eV_per_atom": 0.78, "unenhanced_sommerfeld_coefficient_mJ_per_K2_per_mol_of_atoms": 1.83, "density_g_per_cm3": 7.21, "volume_Å3_per_atom": 19.36, "magnetic_order": "none", "dimensions_of_bonding": 3, "is_polar": false, "nearest_neighbours_Å": {"Zr–Co": 2.57, "Zr–As": 2.88}, "neighbours": {"Zr1": "4 As at 2.88 Å, 1 Co at 3.11 Å and 8 Zr (2 at 3.12, 4 at 3.24 and 2 at 3.57 Å)", "Zr2": "2 Co at 2.57 Å (88° apart), 2 As at 2.89 Å and 10 Zr at 3.12 to 3.57 Å", "Co": "9 Zr (6 at 2.57 and 3 at 3.11 Å)", "As": "9 Zr (6 at 2.88 and 3 at 2.89 Å)"}, "shortest_distances_of_other_pairs_Å": {"Co–Co": 3.57}, "lowest_mixture_of_other_formulas": [{"formula": "Zr3As", "space_group": "P4_2/n", "share_of_atoms": 0.533, "formation_energy_eV_per_atom": -0.834, "structure_is_from": "the Materials Project"}, {"formula": "Zr7As4", "space_group": "C2/m", "share_of_atoms": 0.244, "formation_energy_eV_per_atom": -1.126, "structure_is_from": "the Materials Project"}, {"formula": "ZrCo", "space_group": "Pm-3m", "share_of_atoms": 0.222, "formation_energy_eV_per_atom": -0.318, "structure_is_from": "the Materials Project"}], "energy_above_that_mixture_meV_per_atom": 11}, "notes_on_the_results": {"notes": ["Through its 4 As, Zr1 shares edges with 8 Zr, and corners with 16 Zr (Zr–As–Zr 68 to 142°). Through its 2 As, Zr2 shares edges with 2 Zr, and corners with 12 Zr (Zr–As–Zr 68 to 142°). That count leaves out Co.", "The relaxed crystal is itself among the listed phases, one from the Materials Project, and the Materials Project or the COD lists a sample in its space group.", "No lower state came from starting with parallel or opposed spins."]}, "run_times": {"relaxation_and_ground_state": ["r²SCAN single point, 8 runs: from 12 s (9 atoms, 250 k-points, light settings) to 65 s (18 atoms, 5×5×5 k-mesh, spin-polarised, light settings) on 4 vCPUs (AMD EPYC), summing to 3.5 min.", "r²SCAN single point, 2 runs (18 atoms, 180 k-points, spin-polarised, light settings): 48 to 51 s each on 16 vCPUs.", "r²SCAN relaxation (9 atoms, 250 k-points, 6 steps): 24 s on 4 vCPUs (AMD EPYC).", "r²SCAN single point with band energies (9 atoms, 297 k-points, bands at 132 k-points): 17 s on 16 vCPUs (AMD EPYC).", "Together these used 46 vCPU-minutes."]}}